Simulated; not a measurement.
{"formula": "C10H20N4O3", "space_group": "P-1", "property": "band gap", "method": {"name": "HSE06, without phonons or spin–orbit coupling, but for the values that name the coupling", "program": "dft", "known_error": "In our tests on crystals of molecules or rare-gas atoms, HSE06's gap was 2 to 4.6 eV narrower than our G₀W₀'s and 3.8 narrower than one measured band gap, though 0.3 above one edge of absorption."}, "notes": ["Coordinates of k are in the reciprocal axes of the conventional cell."], "structure": {"cell": {"a": 8.05, "b": 8.542, "c": 9.317, "alpha": 109.55, "beta": 100.73, "gamma": 95.7}, "sites": [["C", "2i", 0.0272, 0.341, 0.2118], ["C", "2i", 0.0678, 0.0832, 0.7868], ["C", "2i", 0.128, 0.9197, 0.7854], ["C", "2i", 0.193, 0.8397, 0.6393], ["C", "2i", 0.1969, 0.5936, 0.2193], ["C", "2i", 0.2608, 0.9517, 0.9358], ["C", "2i", 0.3442, 0.3656, 0.2608], ["C", "2i", 0.3388, 0.6345, 0.143], ["C", "2i", 0.4033, 0.303, 0.6498], ["C", "2i", 0.475, 0.4092, 0.1757], ["H", "2i", 0.0247, 0.1421, 0.8936], ["H", "2i", 0.0376, 0.9405, 0.3144], ["H", "2i", 0.0744, 0.6093, 0.1579], ["H", "2i", 0.0992, 0.8324, 0.535], ["H", "2i", 0.1744, 0.1705, 0.7833], ["H", "2i", 0.1845, 0.2591, 0.4899], ["H", "2i", 0.2239, 0.6786, 0.3417], ["H", "2i", 0.2191, 0.7138, 0.6274], ["H", "2i", 0.2042, -0.0038, 0.0367], ["H", "2i", 0.1946, 0.4222, 0.6635], ["H", "2i", 0.311, 0.9187, 0.6447], ["H", "2i", 0.3134, 0.8395, 0.9357], ["H", "2i", 0.3012, 0.5626, 0.0172], ["H", "2i", 0.3213, 0.2314, 0.2393], ["H", "2i", 0.3574, 0.7685, 0.1607], ["H", "2i", 0.3651, 0.0503, 0.9471], ["H", "2i", 0.3938, 0.4315, 0.3875], ["H", "2i", 0.3881, 0.9635, 0.4066], ["H", "2i", 0.4296, 0.3432, 0.0491], ["H", "2i", 0.4041, 0.6277, 0.7859], ["O", "2i", 0.0319, 0.1879, 0.2213], ["O", "2i", 0.1035, 0.5962, 0.7994], ["O", "2i", 0.3355, 0.0663, 0.4363], ["N", "2i", 0.1825, 0.4186, 0.2115], ["N", "2i", 0.2574, 0.3492, 0.5888], ["N", "2i", 0.4579, 0.167, 0.5773], ["N", "2i", 0.5018, 0.5903, 0.2026]], "relaxed_in": "r²SCAN+rVV10", "starting_structure": "a measured one from the Crystallography Open Database"}, "values": {"band_gap_eV": 5.47, "gap_type": "indirect", "valence_top_at": "zone-boundary point k = (0, 0, 0.5)", "conduction_bottom_at": "Γ", "least_direct_gap_eV": 5.55, "least_direct_gap_at": "Γ", "band_gap_with_spin_orbit_eV": 5.47}, "ground_state": {"method": "r²SCAN+rVV10", "program": "dft", "energy_above_hull_meV_per_atom": 177, "band_gap_eV": 4.34, "magnetic_order": "none"}, "notes_on_the_results": {"notes": ["Spin–orbit coupling doesn't change the gap in r²SCAN on this structure, and so is taken not to change HSE06's.", "The remaining notes are on the crystal's structure and ground state.", "Its volume ends 9% smaller than in the measured structure from which it began. The calculation leaves out thermal and zero-point expansion."]}, "run_times": {"this_property": ["HSE06 single point with band energies (74 atoms, 12 k-points, bands at 6 k-points): 20 s on 16 vCPUs (AMD EPYC).", "r²SCAN single point, 2 runs (74 atoms): 14 s (18 k-points) and 39 s (96 k-points) on 16 vCPUs (Intel Xeon).", "r²SCAN single point with band energies, 2 runs (74 atoms, 18 k-points): 15 s (bands at 96 k-points) and 17 s (bands at 14 k-points) on 16 vCPUs.", "r²SCAN+SOC single point with band energies (74 atoms, 18 k-points, with a search for the band edges over many further k-points): 58 s on 16 vCPUs (Intel Xeon).", "Together these used 43 vCPU-minutes.", "Of these, the runs added for a study of the band edges with spin–orbit coupling (methods run: r²SCAN, r²SCAN+SOC) used 38 vCPU-minutes.", "A calculation may also rest on runs that weren't added for it."]}}